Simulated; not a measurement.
{"formula": "CrCo2Pt", "space_group": "P4/mmm", "property": "magnetocrystalline anisotropy and orbital moments", "method": {"name": "r²SCAN with spin–orbit coupling, in the projected form, by second variation, summed by tetrahedra, without the spins' canting", "program": "dft", "known_error": "On 20 ferromagnetic metals in our tests, given their measured structures and orders, it had the measured easy direction for 16 and the anisotropy constant within a factor of two for 10, but another order can reverse its sign. r²SCAN has no unique form for spins that can tilt. On 60 random magnets with small cells, in the DFT code but with smearing, older PAW data and coarser k-meshes, the spin–orbit part in its multicollinear form, which we trust less, differed from the projected form's by a median of 21%, and had the other sign for 6."}, "notes": ["In the calculated order, spins are parallel out to 2.59 Å, and opposed in all of the Co–Cr pairs at 2.62 Å and in none of the Co–Co pairs at 3.66 Å. The real crystal's pattern can be another.", "With so heavy an element, second variation can be a third off a self-consistent result.", "The anisotropy is for 0 K, and includes the dipolar energy. We haven't tested the orbital moments against measurements.", "The remaining notes are on the crystal's structure and ground state.", "r²SCAN puts the magnetic metals Cr, Fe and Co too low in energy beside many of their compounds, so one that has been made can seem unstable, most of all where that element is among its competing phases.", "r²SCAN can give a metal moments that are too large, or that the real one lacks, and can choose the wrong order."], "values": {"anisotropy_constant_MJ_per_m3": 8.54, "anisotropy_energy_meV_per_magnetic_atom": 0.9, "easy_axis": "c", "direction_is_clear_of_the_k_point_error": true, "orbital_moments_μB": {"spins along c": {"Cr": 0.022, "Co": 0.089, "Pt": 0.06}, "spins along a": {"Cr": 0.006, "Co": 0.07, "Pt": 0.043}}}, "structure": {"cell": {"a": 3.658, "c": 3.764}, "sites": [["Cr", "1a", 0, 0, 0], ["Co", "2e", 0, 0.5, 0.5], ["Pt", "1c", 0.5, 0.5, 0]], "relaxed_in": "r²SCAN", "starting_structure": "a calculated one from the Alexandria database"}, "ground_state": {"method": "r²SCAN", "program": "dft", "energy_above_hull_meV_per_atom": 158, "magnetic_order": "ferrimagnetic"}, "notes_on_the_results": {"notes": ["Spin–orbit coupling is added to the collinear state by second variation. In r²SCAN the spin moments within atomic spheres are Cr 3.04, Co −1.66, Pt −0.09 μB. The magnetic atoms are taken to be those of Cr and Co.", "The easy axis is c. Spins at right angles to it, along a, cost 0.90 meV per magnetic atom more, so K = 8.54 MJ/m³, to within about 0.21 from the k-points and how they are summed.", "In meV per magnetic atom, the energy along a less that along c is made of +0.92 from spin–orbit coupling in second variation with smearing, +0.01 from removing the smearing and −0.04 from the dipolar fields between the atoms (without a sample's shape). Half the change in each element's spin–orbit energy is Cr −0.07, Co +0.07, Pt +0.87. That splits what two elements cause together equally between them, and would add up to the first part if second order were exact.", "Orbital moments are means over a site's atoms, projected on orthogonalised (Löwdin) atomic orbitals, in second variation, and positive where parallel to the atom's spin.", "The dipolar part is summed over the spin density of the run without spin–orbit coupling. It leaves out each atom's field on itself, taking an atom to be all the points that lie nearest to it.", "In its projected form, r²SCAN sees the spin density only along the direction that is being tested, so a tilt of the spins away from that direction has no exchange field. Symmetry lets the spins cant when they lie along some of these directions. The projected form leaves out the energy of that canting, which can exceed the whole anisotropy, and reverse its sign.", "The finest k-mesh has 5,488 points. The directions' energies are summed on it by tetrahedra, which have no smearing but converge more slowly with the k-mesh. The density, the spin and orbital moments and the elements' shares have a Gaussian smearing of 0.1 eV. The PAW data and the cutoff, of 627 eV, are the defaults of the DFT code."]}, "run_times": {"this_property": ["r²SCAN single point (4 atoms, 686 k-points, spin-polarised): 19 s on 4 vCPUs (Intel Xeon).", "NumPy and SciPy, dipolar sum over the spin density: 2 s on 4 vCPUs (Intel Xeon).", "r²SCAN single point with force-theorem magnetic anisotropy, continued from the converged state (4 atoms, 686 k-points, 5,488-point k-mesh for the non-self-consistent bands, spin-polarised): 2.2 min on 4 vCPUs (Intel Xeon).", "Together these used 10 vCPU-minutes."]}}